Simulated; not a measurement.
{"formula": "CaAuInAl", "space_group": "C2/m", "property": "electric field gradients and quadrupole couplings", "method": {"name": "r²SCAN", "program": "dft", "known_error": "These runs use's own PAW data, which differ from the ground state's."}, "notes": ["The gradients are for atoms at rest. Vzz is the tensor's principal value of largest size. A coupling is the size of eQVzz/h, for the isotope's tabulated quadrupole moment Q (Stone, IAEA, INDC(NDS)-0833, 2021).", "Spin–orbit coupling is left out, which can move the gradients at and beside Au and In. In our tests it moved some heavy elements' by next to nothing, and Bi's in Bi₂Se₃ by over half."], "caution": "Some of these results are doubtful; see the notes after them.", "structure": {"cell": {"a": 10.571, "b": 4.483, "c": 7.342, "beta": 91.34}, "sites": [["Ca", "4i", 0.075, 0, 0.264], ["Au", "4i", 0.2105, 0, 0.7194], ["In", "4i", 0.3609, 0, 0.0513], ["Al", "4i", 0.3651, 0, 0.4439]], "relaxed_in": "r²SCAN", "starting_structure": "a calculated one from the Open Quantum Materials Database"}, "values": {"sites": {"Ca": {"Vzz_1e21_V_per_m2": 2.28, "asymmetry": 0.83, "isotope": "43Ca", "quadrupole_coupling_size_MHz": 2.24, "highest_NQR_line_MHz": 0.446}, "Au": {"Vzz_1e21_V_per_m2": 7.45, "asymmetry": 0.79, "Vzz_axis": "at 29° to its shortest bond (to Al)", "isotope": "197Au", "quadrupole_coupling_size_MHz": 98.5, "highest_NQR_line_MHz": 54.1}, "In": {"Vzz_1e21_V_per_m2": -6.07, "asymmetry": 0.77, "isotope": "115In", "quadrupole_coupling_size_MHz": 113, "highest_NQR_line_MHz": 18.0}, "Al": {"Vzz_1e21_V_per_m2": 1.14, "asymmetry": 0.08, "isotope": "27Al", "quadrupole_coupling_size_MHz": 4.04, "highest_NQR_line_MHz": 1.21}}}, "ground_state": {"method": "r²SCAN", "program": "dft", "energy_above_hull_meV_per_atom": 31, "magnetic_order": "none"}, "notes_on_the_results": {"notes": ["By Löwdin's projections in the DFT code, Au's d orbitals hold 9.57 electrons, and dxy + dx²−y² − (dxz + dyz)/2 − dz² is +0.02, with z along the axis of Vzz. These counts move charge from anions to cations, so they compare only between sites with like neighbours, and to about 0.03 electron. A positive imbalance makes Vzz more positive, but uneven p orbitals, which aren't counted, often outweigh it.", "The gradient at Au is less sure than the known error says. Those of linear gold(I) were 11 to 38% too small, and those of square-planar gold(III) up to 1.9 mm/s off, most of all where the measured one is near zero.", "At Ca, In and Al, a coarser mesh of k-points may change the gradient by up to a quarter, or by 0.04 × 10²¹ V/m² where it is small.", "Where the asymmetry is near 1, Vzz's sign and axis say little."]}, "run_times": {"this_property": ["r²SCAN single point with electric field gradients (8 atoms, 2,304 k-points): 60 s on 16 vCPUs (Intel Xeon).", "r²SCAN single point with electric field gradients on a coarser k-mesh as a check (8 atoms, 1,080 k-points): 2.0 min on 4 vCPUs (Intel Xeon).", "r²SCAN single point (8 atoms, 540 k-points): 21 s on 16 vCPUs (Intel Xeon).", "Together these used 30 vCPU-minutes."]}}